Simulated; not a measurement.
{"material": "PbHf₀.₂₅Ti₀.₇₅O₃/BaTiO₃ on BaTiO₃(001)", "family": "junctions of perovskite oxides", "design": {"substrate": "BaTiO3", "face": "001", "first": "PbHf0.25Ti0.75O3", "second": "BaTiO3"}, "junction": "PbHf₀.₂₅Ti₀.₇₅O₃/BaTiO₃ on BaTiO₃(001)", "structure": "perovskite", "substrate": "BaTiO₃", "face": "(001)", "method": {"program": "dft", "version": "0.2.0 for most permittivities and relaxations of superlattices", "settings": "PAW at 520 eV. Each layer is relaxed in r²SCAN as a strained bulk crystal. Its band edges are those of a dielectric-dependent hybrid, which is PBE0 with its share of exact exchange set once to the inverse of the layer's electronic permittivity in r²SCAN. r²SCAN adds the shifts from a finer k-mesh and from spin–orbit coupling. The potentials at the atoms of an r²SCAN superlattice line up the two layers, whose middles are held while the interfaces relax, and the barriers are the mean of its two interfaces'."}, "check_against_measurements": {"summary": "The barrier for holes was compared with five measured junctions (Schafranek et al., 2011; Treske et al., 2015; Baniecki et al., 2017; Kim et al., 2019; Hoffmann et al., 2026), which are too few for a verdict. Two of the five are photoemission values that their authors think 0.3 and 0.4 eV too small, and two more junctions were left out since laboratories disagree. Its mean error was 0.58 eV in a value, more than the measured values' mean size of 0.34 eV, and 0.43 eV in a change between two junctions, which beats predicting no change (0.73 eV) only through one of the five. Two barriers calculated as 1.1 eV were measured as 0.16 and 0.30 eV, and one calculated as −0.54 eV as 0.15 eV. HSE06, which hadn't been chosen beforehand, did better on the same five, with 0.37 eV in a value and 0.16 eV in a change. The barrier for electrons did worse than predicting no change, with a mean error of 1.2 eV on six junctions, whose values were derived from valence offsets and gaps, or from tunnelling fits that their authors call underestimates (Kim et al., 2017 and 2019; Cho et al., 2021). Alloys and the gaps are unchecked.", "properties": {"barrier for holes": {"bar": "missed, with too few cases, an error in a change of 0.43 eV, against a bar of 0.35 and 0.73 for predicting no change, and an error in a value of 0.58 eV, against a bar of 0.17", "least_change_taken_as_resolved": "0.75 eV"}}, "failed": {"barrier for electrons": "an error in a change of 0.83 eV, against a bar of 0.13 and 0.27 for predicting no change"}}, "warnings": "An alloy is one small ordered cell, the interfaces are undoped, and the atoms don't vibrate. Whether a layer could be grown, or would relax its strain, separate or take another structure, is untested. Each bulk layer keeps a centre of inversion, so a ferroelectric is calculated unpolarised. The superlattice's free planes can polarise. In five junctions with a titanate, barring their moves in the plane changed the r²SCAN line-up by up to 0.05 eV. Relaxed in the DFT code's r²SCAN, eleven alloys' lattice constants lay from 0.1% below to 0.8% above the interpolated ones, so an alloy's strains can be out by that much. Two B cations in equal amounts are in rock-salt order, whose gap may be far from a random alloy's. The layers share an AO plane at one interface and a BO₂ plane at the other, and the barriers are the mean of the two. Those planes leave no charge even where the cations' valences differ, so any electron gas is left out.", "definitions": "The barrier for electrons is the second layer's conduction edge less the first's, and that for holes is the first's valence edge less the second's. Of the four methods, the last is the result, and the only one that the check against measurements speaks of. The substrate only sets the lattice in the plane. Strain is positive under tension, against a lattice that in an alloy is interpolated linearly between calculated ones.", "barriers_from_the_first_layer_into_the_second_eV": {"r²SCAN": {"electrons": -0.055, "holes": 0.421}, "HSE06": {"electrons": -0.142, "holes": 0.725}, "dielectric-dependent hybrid": {"electrons": -0.046, "holes": 0.729}, "that hybrid with spin–orbit coupling": {"electrons": -0.024, "holes": 0.715}}, "calculated_alignment": "between straddling and staggered, as one barrier is under 0.1 eV", "layers": [{"material": "PbHf₀.₂₅Ti₀.₇₅O₃", "is_an_ordered_model_of_an_alloy": true, "strains_along_the_cell_vectors_in_the_plane_percent": [0.39, 0.39], "principal_strains_in_the_plane_percent": [0.39, 0.39], "strain_along_the_growth_percent": -0.09, "mean_bonds_A": {"Hf–O": 2.071, "Ti–O": 1.982}, "mean_B_O_B_angles_degrees": {"in the plane": 168.5, "across the plane": 169.8}, "electronic_permittivity_r2scan": 7.09, "share_of_exact_exchange": 0.141, "orbitals_of_the_edges_r2scan": {"valence": {"O 2p": 0.749, "Pb 6s": 0.247}, "conduction": {"Ti 3d": 0.997}}, "gap_eV": {"r²SCAN": 1.807, "HSE06": 2.639, "dielectric-dependent hybrid": 2.52, "that hybrid with spin–orbit coupling": 2.496}, "structure_before_relaxing_A": {"symbols": ["O", "O", "O", "O", "O", "O", "O", "O", "O", "O", "O", "O", "Hf", "Ti", "Ti", "Ti", "Pb", "Pb", "Pb", "Pb"], "cell": [[5.649, 0.0, 0.0], [0.0, 5.649, 0.0], [0.0, 0.0, 7.938392]], "positions": [[1.271025, 1.553475, -0.198479], [4.095525, 1.271025, 0.198479], [1.553475, 4.377975, -0.198479], [4.377975, 4.095525, 0.198479], [0.282422, 0.0, 1.984598], [2.542078, 2.8245, 1.984598], [1.271025, 1.553475, 4.167675], [4.095525, 1.271025, 3.770717], [1.553475, 4.377975, 4.167675], [4.377975, 4.095525, 3.770717], [-0.282422, 0.0, 5.953794], [3.106922, 2.8245, 5.953794], [0.0, 0.0, 0.0], [2.8245, 2.8245, 0.0], [0.0, 0.0, 3.969196], [2.8245, 2.8245, 3.969196], [2.8245, 0.0, 1.984598], [0.0, 2.8245, 1.984598], [2.8245, 0.0, 5.953794], [0.0, 2.8245, 5.953794]]}, "structure_after_relaxing_A": {"symbols": ["O", "O", "O", "O", "O", "O", "O", "O", "O", "O", "O", "O", "Hf", "Ti", "Ti", "Ti", "Pb", "Pb", "Pb", "Pb"], "cell": [[5.649, 0.0, 0.0], [0.0, 5.649, 0.0], [-0.00021, -0.025122, 7.950221]], "positions": [[1.281258, 1.601655, 7.826441], [4.021125, 1.280289, 0.128663], [1.627665, 4.343589, 7.821558], [4.367532, 4.022223, 0.12378], [0.181378, -0.017139, 2.055632], [2.650727, 2.83323, 2.008884], [1.435975, 1.377578, 4.091552], [4.259478, 1.425222, 3.847133], [1.389312, 4.198656, 4.103088], [4.212815, 4.2463, 3.858669], [5.467412, -0.007983, 5.894589], [2.998063, 2.790648, 5.941337], [0.0, -0.0, -0.0], [2.8245, 2.8245, 0.0], [-0.000105, -0.012561, 3.97511], [2.824395, 2.811939, 3.97511], [2.823946, -0.019869, 2.045989], [0.004297, 2.817882, 2.047511], [2.824844, -0.005252, 5.904232], [-0.004507, 2.805996, 5.90271]]}}, {"material": "BaTiO₃", "is_an_ordered_model_of_an_alloy": false, "strains_along_the_cell_vectors_in_the_plane_percent": [0.0, 0.0], "principal_strains_in_the_plane_percent": [0.0, 0.0], "strain_along_the_growth_percent": -0.01, "mean_bonds_A": {"Ti–O": 1.997}, "mean_B_O_B_angles_degrees": {"in the plane": 180.0, "across the plane": 180.0}, "electronic_permittivity_r2scan": 6.04, "share_of_exact_exchange": 0.165, "orbitals_of_the_edges_r2scan": {"valence": {"O 2p": 1.0}, "conduction": {"Ti 3d": 1.0}}, "gap_eV": {"r²SCAN": 2.173, "HSE06": 3.222, "dielectric-dependent hybrid": 3.203, "that hybrid with spin–orbit coupling": 3.187}, "structure_before_relaxing_A": {"symbols": ["O", "O", "O", "O", "O", "O", "O", "O", "O", "O", "O", "O", "Ti", "Ti", "Ti", "Ti", "Ba", "Ba", "Ba", "Ba"], "cell": [[5.649, 0.0, 0.0], [0.0, 5.649, 0.0], [0.0, 0.0, 7.988]], "positions": [[1.271025, 1.553475, -0.199722], [4.095525, 1.271025, 0.199722], [1.553475, 4.377975, -0.199722], [4.377975, 4.095525, 0.199722], [0.282418, 0.0, 1.997], [2.542082, 2.8245, 1.997], [1.271025, 1.553475, 4.193722], [4.095525, 1.271025, 3.794278], [1.553475, 4.377975, 4.193722], [4.377975, 4.095525, 3.794278], [-0.282418, 0.0, 5.991], [3.106918, 2.8245, 5.991], [0.0, 0.0, 0.0], [2.8245, 2.8245, 0.0], [0.0, 0.0, 3.994], [2.8245, 2.8245, 3.994], [2.8245, 0.0, 1.997], [0.0, 2.8245, 1.997], [2.8245, 0.0, 5.991], [0.0, 2.8245, 5.991]]}, "structure_after_relaxing_A": {"symbols": ["O", "O", "O", "O", "O", "O", "O", "O", "O", "O", "O", "O", "Ti", "Ti", "Ti", "Ti", "Ba", "Ba", "Ba", "Ba"], "cell": [[5.649, 0.0, 0.0], [0.0, 5.649, 0.0], [0.0, 0.0, 7.987592]], "positions": [[1.412402, 1.412211, 7.987475], [4.236902, 1.412289, 0.000116], [1.412098, 4.236711, 7.987475], [4.236598, 4.236789, 0.000116], [0.000198, -4.3e-05, 1.996898], [2.824302, 2.824457, 1.996898], [1.412402, 1.412211, 3.993912], [4.236902, 1.412289, 3.99368], [1.412098, 4.236711, 3.993912], [4.236598, 4.236789, 3.99368], [5.648802, 4.3e-05, 5.990694], [2.824698, 2.824543, 5.990694], [0.0, 0.0, -0.0], [2.8245, 2.8245, -0.0], [-0.0, 0.0, 3.993796], [2.8245, 2.8245, 3.993796], [2.824537, -9e-06, 1.996898], [-3.7e-05, 2.824491, 1.996898], [2.824463, 9e-06, 5.990694], [3.7e-05, 2.824509, 5.990694]]}}], "superlattice": {"thicknesses_A": {"BaTiO₃": 22.0, "PbHf₀.₂₅Ti₀.₇₅O₃": 25.8}, "atoms_held": [1, 3, 6, 8, 11, 14, 17, 20, 23, 26, 29, 31, 34, 36, 39, 42, 45, 48, 51, 53, 56, 59, 63, 66, 70, 73, 76, 79, 82, 85, 89, 92, 95, 98, 102, 105, 108, 111, 115, 118], "structure_before_relaxing_A": {"symbols": ["O", "O", "O", "O", "O", "O", "O", "O", "O", "O", "O", "O", "O", "O", "O", "O", "O", "O", "O", "O", "O", "O", "O", "O", "O", "O", "O", "O", "O", "O", "O", "O", "O", "Ti", "Ti", "Ti", "Ti", "Ti", "Ti", "Ti", "Ti", "Ti", "Ti", "Ti", "Ba", "Ba", "Ba", "Ba", "Ba", "Ba", "Ba", "Ba", "Ba", "Ba", "Ba", "O", "O", "O", "O", "O", "O", "O", "O", "O", "O", "O", "O", "O", "O", "O", "O", "O", "O", "O", "O", "O", "O", "O", "O", "O", "O", "O", "O", "O", "O", "O", "O", "O", "O", "O", "O", "O", "O", "O", "Hf", "Hf", "Hf", "Ti", "Ti", "Ti", "Ti", "Ti", "Ti", "Ti", "Ti", "Ti", "Ti", "Pb", "Pb", "Pb", "Pb", "Pb", "Pb", "Pb", "Pb", "Pb", "Pb", "Pb", "Pb", "Pb"], "cell": [[5.649, 0.0, 0.0], [0.0, 5.649, 0.0], [-0.000682, -0.081646, 47.804096]], "positions": [[1.411719, 1.330565, 47.803979], [1.412402, 1.412211, 7.987475], [1.412402, 1.412211, 15.975067], [4.236902, 1.412289, 7.987708], [4.236902, 1.412289, 15.9753], [1.411416, 4.155064, 47.803979], [1.412098, 4.236711, 7.987475], [1.412098, 4.236711, 15.975067], [4.236598, 4.236789, 7.987708], [4.236598, 4.236789, 15.9753], [0.000198, -4.3e-05, 1.996898], [0.000198, -4.3e-05, 9.98449], [0.000198, -4.3e-05, 17.972082], [2.824302, 2.824457, 1.996898], [2.824302, 2.824457, 9.98449], [2.824302, 2.824457, 17.972082], [1.412402, 1.412211, 3.993912], [1.412402, 1.412211, 11.981504], [1.412402, 1.412211, 19.969096], [4.236902, 1.412289, 3.99368], [4.236902, 1.412289, 11.981272], [4.236902, 1.412289, 19.968864], [1.412098, 4.236711, 3.993912], [1.412098, 4.236711, 11.981504], [1.412098, 4.236711, 19.969096], [4.236598, 4.236789, 3.99368], [4.236598, 4.236789, 11.981272], [4.236598, 4.236789, 19.968864], [5.648802, 4.3e-05, 5.990694], [-0.000198, 4.3e-05, 13.978286], [2.824698, 2.824543, 5.990694], [2.824698, 2.824543, 13.978286], [2.824698, 2.824543, 21.965878], [-0.0, -0.0, 0.0], [-0.0, -0.0, 7.987592], [-0.0, -0.0, 15.975184], [2.8245, 2.8245, 7.987592], [2.8245, 2.8245, 15.975184], [-0.0, -0.0, 3.993796], [-0.0, -0.0, 11.981388], [-0.0, -0.0, 19.96898], [2.8245, 2.8245, 3.993796], [2.8245, 2.8245, 11.981388], [2.8245, 2.8245, 19.96898], [2.824537, -9e-06, 1.996898], [2.824537, -9e-06, 9.98449], [2.824537, -9e-06, 17.972082], [5.648963, 2.824491, 1.996898], [-3.7e-05, 2.824491, 9.98449], [-3.7e-05, 2.824491, 17.972082], [2.824463, 9e-06, 5.990694], [2.824463, 9e-06, 13.978286], [3.7e-05, 2.824509, 5.990694], [3.7e-05, 2.824509, 13.978286], [3.7e-05, 2.824509, 21.965878], [1.281416, 1.620496, 23.829653], [1.281206, 1.595374, 31.779874], [1.280996, 1.570252, 39.730095], [4.021073, 1.274008, 24.082096], [4.020863, 1.248886, 32.032317], [4.020653, 1.223764, 39.982538], [4.021125, 1.280289, 0.128663], [1.627822, 4.36243, 23.82477], [1.627612, 4.337308, 31.774991], [1.627402, 4.312186, 39.725212], [4.367479, 4.015942, 24.077213], [4.367269, 3.99082, 32.027434], [4.36706, 3.965698, 39.977655], [4.367532, 4.022223, 0.12378], [0.181325, -0.02342, 26.009065], [0.181115, -0.048542, 33.959286], [0.180905, 5.575336, 41.909507], [2.650674, 2.826949, 25.962317], [2.650464, 2.801827, 33.912538], [2.650254, 2.776705, 41.862759], [1.435923, 1.371297, 28.044985], [1.435713, 1.346175, 35.995206], [1.435503, 1.321053, 43.945427], [4.259426, 1.418941, 27.800566], [4.259216, 1.393819, 35.750787], [4.259006, 1.368697, 43.701008], [1.38926, 4.192375, 28.056521], [1.38905, 4.167253, 36.006742], [1.38884, 4.142131, 43.956963], [4.212763, 4.240019, 27.812102], [4.212552, 4.214897, 35.762323], [4.212342, 4.189775, 43.712544], [5.46757, 0.010858, 21.897801], [5.46736, -0.014264, 29.848022], [5.46715, -0.039386, 37.798243], [5.46694, -0.064508, 45.748464], [2.99801, 2.784367, 29.89477], [2.9978, 2.759245, 37.844991], [2.99759, 2.734123, 45.795212], [-5.3e-05, -0.006281, 23.953433], [-0.000263, -0.031403, 31.903654], [-0.000473, -0.056525, 39.853875], [2.824448, 2.818219, 23.953433], [2.824238, 2.793097, 31.903654], [2.824028, 2.767975, 39.853875], [2.8245, 2.8245, 0.0], [-0.000158, -0.018842, 27.928543], [-0.000368, -0.043964, 35.878764], [-0.000578, -0.069086, 43.828985], [2.824342, 2.805658, 27.928543], [2.824132, 2.780536, 35.878764], [2.823922, 2.755414, 43.828985], [2.823894, -0.02615, 25.999422], [2.823684, -0.051272, 33.949643], [2.823474, 5.572606, 41.899864], [0.004244, 2.811601, 26.000944], [0.004034, 2.786479, 33.951165], [0.003824, 2.761357, 41.901386], [2.825002, 0.013589, 21.907444], [2.824792, -0.011533, 29.857665], [2.824582, -0.036655, 37.807886], [2.824372, -0.061777, 45.758107], [5.64444, 2.799715, 29.856143], [5.64423, 2.774593, 37.806364], [5.64402, 2.749471, 45.756585]]}, "structure_after_relaxing_A": {"symbols": ["O", "O", "O", "O", "O", "O", "O", "O", "O", "O", "O", "O", "O", "O", "O", "O", "O", "O", "O", "O", "O", "O", "O", "O", "O", "O", "O", "O", "O", "O", "O", "O", "O", "Ti", "Ti", "Ti", "Ti", "Ti", "Ti", "Ti", "Ti", "Ti", "Ti", "Ti", "Ba", "Ba", "Ba", "Ba", "Ba", "Ba", "Ba", "Ba", "Ba", "Ba", "Ba", "O", "O", "O", "O", "O", "O", "O", "O", "O", "O", "O", "O", "O", "O", "O", "O", "O", "O", "O", "O", "O", "O", "O", "O", "O", "O", "O", "O", "O", "O", "O", "O", "O", "O", "O", "O", "O", "O", "O", "Hf", "Hf", "Hf", "Ti", "Ti", "Ti", "Ti", "Ti", "Ti", "Ti", "Ti", "Ti", "Ti", "Pb", "Pb", "Pb", "Pb", "Pb", "Pb", "Pb", "Pb", "Pb", "Pb", "Pb", "Pb", "Pb"], "cell": [[5.649, 0.0, 0.0], [0.0, 5.649, 0.0], [-0.000682, -0.081646, 47.804096]], "positions": [[1.410617, 1.257302, 47.763607], [1.412402, 1.412211, 7.987475], [1.461886, 1.426703, 15.969911], [4.236902, 1.412289, 7.987708], [4.290995, 1.389456, 15.972021], [1.419287, 4.081751, 47.773288], [1.412098, 4.236711, 7.987475], [1.462117, 4.216618, 15.971614], [4.236598, 4.236789, 7.987708], [4.289238, 4.252786, 15.97156], [0.019438, -0.011069, 1.976575], [0.000198, -4.3e-05, 9.98449], [0.005431, -0.009987, 17.962687], [2.830595, 2.814902, 1.986517], [2.824302, 2.824457, 9.98449], [2.824046, 2.814302, 17.957255], [1.464236, 1.433441, 3.985804], [1.412402, 1.412211, 11.981504], [1.361333, 1.364956, 19.964067], [4.292969, 1.391344, 3.98191], [4.236902, 1.412289, 11.981272], [4.181125, 1.379834, 19.960485], [1.466049, 4.217695, 3.986482], [1.412098, 4.236711, 11.981504], [1.379157, 4.211941, 19.95354], [4.290769, 4.26025, 3.982093], [4.236598, 4.236789, 11.981272], [4.19293, 4.187531, 19.935947], [5.661289, 0.000645, 5.988518], [-0.000198, 4.3e-05, 13.978286], [2.838707, 2.824921, 5.993422], [2.824698, 2.824543, 13.978286], [2.845036, 2.726219, 21.933631], [-0.017311, 0.132371, -0.009965], [0.0, 0.0, 7.987592], [-0.095648, -0.001694, 15.9626], [2.8245, 2.8245, 7.987592], [2.725561, 2.825413, 15.979921], [-0.106301, 0.006073, 3.989332], [0.0, 0.0, 11.981388], [0.090769, 0.026321, 19.935547], [2.715642, 2.830622, 3.975206], [2.8245, 2.8245, 11.981388], [2.895515, 2.898062, 19.972472], [2.80182, 0.023486, 1.98041], [2.824537, -9e-06, 9.98449], [2.826052, 0.011501, 17.964589], [5.625393, 2.8492, 1.980632], [-3.7e-05, 2.824491, 9.98449], [-0.007978, 2.820933, 17.957075], [2.80647, 0.001822, 5.996014], [2.824463, 9e-06, 13.978286], [-0.017958, 2.826309, 5.995888], [3.7e-05, 2.824509, 13.978286], [0.033075, 2.842184, 21.934429], [1.448673, 1.419345, 23.935445], [1.281206, 1.595374, 31.779874], [1.339596, 1.494442, 39.755809], [4.127983, 1.337953, 23.983133], [4.020863, 1.248886, 32.032317], [4.026355, 1.198814, 39.933476], [4.247063, 1.341582, -0.003789], [1.454403, 4.148924, 23.934634], [1.627612, 4.337308, 31.774991], [1.588163, 4.238684, 39.731848], [4.260288, 4.08491, 24.015007], [4.367269, 3.99082, 32.027434], [4.376437, 3.934474, 39.928323], [4.233022, 4.167189, -0.017346], [0.068559, -0.158901, 26.023372], [0.181115, -0.048542, 33.959286], [0.066813, 5.44443, 41.934035], [2.744385, 2.700783, 25.976408], [2.650464, 2.801827, 33.912538], [2.771185, 2.662292, 41.882374], [1.413501, 1.307969, 28.004653], [1.435713, 1.346175, 35.995206], [1.423356, 1.255212, 43.891665], [4.224156, 1.308801, 27.857083], [4.259216, 1.393819, 35.750787], [4.220735, 1.230017, 43.806587], [1.401393, 4.115498, 28.012162], [1.38905, 4.167253, 36.006742], [1.402983, 4.081233, 43.905732], [4.248677, 4.121295, 27.872338], [4.212552, 4.214897, 35.762323], [4.260347, 4.04601, 43.827114], [5.541207, -0.023933, 21.884986], [5.494425, -0.13307, 29.84976], [5.46715, -0.039386, 37.798243], [5.619864, -0.195426, 45.822395], [2.976071, 2.693168, 29.905953], [2.9978, 2.759245, 37.844991], [2.877193, 2.62298, 45.820468], [0.026196, 0.01877, 23.959277], [-0.000263, -0.031403, 31.903654], [-0.006956, -0.026647, 39.866981], [2.831431, 2.889874, 23.982336], [2.824238, 2.793097, 31.903654], [2.823075, 2.809695, 39.820114], [2.807506, 2.958028, -0.036509], [-0.002938, 0.124411, 27.934014], [-0.000368, -0.043964, 35.878764], [-0.003139, 0.070431, 43.880202], [2.841442, 2.956599, 27.944428], [2.824132, 2.780536, 35.878764], [2.782196, 2.905366, 43.827521], [2.841255, 0.278338, 25.952399], [2.823684, -0.051272, 33.949643], [2.819414, 5.864121, 41.905036], [0.042886, 3.031063, 26.027466], [0.004034, 2.786479, 33.951165], [-0.089675, 2.973021, 41.933308], [2.950989, 0.229829, 21.893423], [2.835179, 0.198156, 29.872963], [2.824582, -0.036655, 37.807886], [2.789671, 0.204819, 45.822115], [5.64128, 2.976857, 29.877697], [5.64423, 2.774593, 37.806364], [5.573333, 3.019773, 45.824461]]}}, "run_times": ["r²SCAN relaxation of a strained layer in the DFT code, 4 runs (20 atoms): 22 to 98 s each on 16 vCPUs (AMD EPYC, Intel Xeon).", "r²SCAN bands and permittivity of a strained layer in the DFT code, 2 runs (20 atoms): 106 to 135 s each on 16 vCPUs (Intel Xeon).", "r²SCAN, HSE06, dielectric-dependent hybrid and spin–orbit levels of a strained layer in the DFT code, 2 runs (20 atoms): 122 to 321 s each on 16 vCPUs (AMD EPYC, Intel Xeon).", "r²SCAN relaxation of the superlattice (120 atoms): 461 s on 16 vCPUs (Intel Xeon)."]}